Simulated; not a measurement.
{"formula": "C26H16N2S2", "space_group": "P-1", "property": "orbital make-up of the electronic states", "method": {"name": "r²SCAN+rVV10, with Löwdin's projections of the states", "program": "our DFT code", "known_error": "In our tests on 61 crystals, our DFT code and VASP agreed within 0.05 eV on a centre and 1 point on a share nine times in ten, but another choice of orbitals often changes a share by 10 to 60% of itself, and typically moves a centre by 0.1 eV, or by 0.3 for an early metal's d and 0.7 for a metal's p."}, "notes": ["Our DFT code projects the states on free atoms' orbitals, made orthogonal by Löwdin's method, and our own script averages over energy, so counts and shares are approximate.", "A shell's centre is the mean energy of the middle 80% of its filled states, over all its element's atoms, and its marks are the means around their 10% and 90% points. Its count includes its share of the bonds, so a formally empty shell has one too.", "Energies are from the valence-band top, and states are counted down to −12 eV. A shell may have gaps between its marks, so its centre is a mean and needn't be a level. Weight in a distant band can pull a mark far out, and the centre too.", "The shares of the highest filled and the lowest empty state are means over any states that are degenerate with them. Those within 0.3 eV can differ, since a flatter band nearby can outweigh that state.", "The rest of the states lies in shells that aren't named, such as most elements' outer s, or in no orbital, as between the atoms."], "caution": "Some of these results are doubtful; see the notes after them.", "values": {"filled_shells": {"C 2p": {"electrons_per_atom": 2.7, "centre_eV": -5.48, "lower_mark_eV": -9.8, "upper_mark_eV": -1.6}, "H 1s": {"electrons_per_atom": 0.7, "centre_eV": -6.62, "lower_mark_eV": -10.2, "upper_mark_eV": -4.1}, "N 2p": {"electrons_per_atom": 3.5, "centre_eV": -4.13, "lower_mark_eV": -9.5, "upper_mark_eV": -1.5}, "S 3p": {"electrons_per_atom": 3.8, "centre_eV": -4.03, "lower_mark_eV": -7.9, "upper_mark_eV": -1.6}}, "shares_within_0.3_eV_of_the_valence_band_top_percent": {"C 2p": 97, "S 3p": 1, "N 2p": 1, "the rest": 1}, "shares_within_0.3_eV_of_the_conduction_band_bottom_percent": {"C 2p": 81, "S 3p": 10, "N 2p": 5, "the rest": 3}, "shares_of_the_highest_filled_state_percent": {"C 2p": 98, "N 2p": 1, "the rest": 1}, "shares_of_the_lowest_empty_state_percent": {"C 2p": 77, "S 3p": 14, "N 2p": 5, "the rest": 3}}, "structure": {"cell": {"a": 6.081, "b": 7.96, "c": 9.909, "alpha": 84.4, "beta": 75.17, "gamma": 76.93}, "sites": [["C", "2i", 0.0471, 0.0116, 0.0568], ["C", "2i", 0.0537, 0.3799, 0.7885], ["C", "2i", 0.0634, 0.3143, 0.6596], ["C", "2i", 0.0787, 0.1818, 0.4081], ["C", "2i", 0.1064, 0.1038, 0.2774], ["C", "2i", 0.1296, 0.7233, 0.5185], ["C", "2i", 0.1419, 0.6526, 0.3916], ["C", "2i", 0.1507, 0.5236, 0.1369], ["C", "2i", 0.262, 0.9368, 0.0817], ["C", "2i", 0.274, 0.1604, 0.4676], ["C", "2i", 0.2955, 0.9883, 0.2051], ["C", "2i", 0.3495, 0.5539, 0.3121], ["C", "2i", 0.3533, 0.4906, 0.1873], ["H", "2i", 0.1574, 0.4721, 0.0383], ["H", "2i", 0.2113, 0.351, 0.8262], ["H", "2i", 0.2875, 0.7051, 0.555], ["H", "2i", 0.3908, 0.8461, 0.0125], ["H", "2i", 0.4411, 0.0882, 0.4113], ["H", "2i", 0.4509, 0.938, 0.2429], ["H", "2i", 0.5054, 0.5321, 0.351], ["H", "2i", 0.5132, 0.4149, 0.1269], ["N", "2i", 0.269, 0.2205, 0.587], ["S", "2i", 0.1139, 0.8521, 0.8106]], "relaxed_in": "r²SCAN+rVV10", "starting_structure": "a measured one from the Crystallography Open Database"}, "ground_state": {"method": "r²SCAN+rVV10", "program": "our DFT code", "energy_above_hull_meV_per_atom": 201, "magnetic_order": "none"}, "notes_on_the_results": {"notes": ["What a shell has below the lowest energy that is counted, as in the 2s bands of N, O and F, is left out, so its count can be short. That limit may run through a band here, so the marks and centres of H 1s may depend on it.", "The remaining notes are on the crystal's structure and ground state.", "Its volume ends 6% smaller than in the measured structure from which it began. The calculation leaves out thermal and zero-point expansion.", "In our tests on crystals of molecules, so narrow a gap in r²SCAN+rVV10 was typically 25 to 40% narrower than HSE06's, which may itself be too narrow."]}, "run_times": {"this_property": ["Our DFT code, r²SCAN+rVV10 single point with density of states (46 atoms, 60 k-points, 420-point k-mesh for the density of states): 89 s on 16 vCPUs (AMD EPYC)."]}}